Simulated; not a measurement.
{"formula": "ZnZr6N4", "space_group": "Cmcm", "property": "electric field gradients and quadrupole couplings", "method": {"name": "r²SCAN", "program": "dft", "known_error": "In our tests on 74 crystals, 83 quadrupole couplings of various elements lay typically 10% from the measured ones, and within 25% four times in five, though small ones can be far off."}, "notes": ["The gradients are for atoms at rest. Vzz is the tensor's principal value of largest size. A coupling is the size of eQVzz/h, for the isotope's tabulated quadrupole moment Q (Stone, IAEA, INDC(NDS)-0833, 2021). A site's number counts its element's sites in the structure's order."], "caution": "Some of these results are doubtful; see the notes after them.", "structure": {"cell": {"a": 3.319, "b": 11.044, "c": 17.141}, "sites": [["Zn", "4c", 0, 0.1588, 0.25], ["Zr", "4a", 0, 0, 0], ["Zr", "4c", 0, 0.8509, 0.25], ["Zr", "8f", 0, 0.2774, 0.0799], ["Zr", "8f", 0, 0.4631, 0.6497], ["N", "8f", 0, 0.0937, 0.6206], ["N", "8f", 0, 0.3617, 0.539]], "relaxed_in": "r²SCAN", "starting_structure": "a calculated one from the Alexandria database"}, "values": {"sites": {"Zn": {"Vzz_1e21_V_per_m2": 2.75, "asymmetry": 0.01, "isotope": "67Zn", "quadrupole_coupling_size_MHz": 8.11, "highest_NQR_line_MHz": 2.43}, "Zr1": {"Vzz_1e21_V_per_m2": -4.41, "asymmetry": 0.2, "isotope": "91Zr", "quadrupole_coupling_size_MHz": 18.8, "highest_NQR_line_MHz": 5.59}, "Zr2": {"Vzz_1e21_V_per_m2": 5.24, "asymmetry": 0.56, "isotope": "91Zr", "quadrupole_coupling_size_MHz": 22.3, "highest_NQR_line_MHz": 6.35}, "Zr3": {"Vzz_1e21_V_per_m2": -1.37, "asymmetry": 0.06, "isotope": "91Zr", "quadrupole_coupling_size_MHz": 5.81, "highest_NQR_line_MHz": 1.74}, "Zr4": {"Vzz_1e21_V_per_m2": -2.85, "asymmetry": 0.3, "isotope": "91Zr", "quadrupole_coupling_size_MHz": 12.1, "highest_NQR_line_MHz": 3.57}, "N1": {"Vzz_1e21_V_per_m2": 0.32, "asymmetry": 0.22, "Vzz_axis": "along a", "isotope": "14N", "quadrupole_coupling_size_MHz": 0.16, "highest_NQR_line_MHz": 0.129}, "N2": {"Vzz_1e21_V_per_m2": -1.15, "asymmetry": 0.37, "Vzz_axis": "towards a neighbouring Zr", "isotope": "14N", "quadrupole_coupling_size_MHz": 0.567, "highest_NQR_line_MHz": 0.478}}}, "ground_state": {"method": "r²SCAN", "program": "dft", "energy_above_hull_meV_per_atom": 18, "magnetic_order": "none"}, "notes_on_the_results": {"notes": ["At N1, a coarser mesh of k-points changes the gradient by 6%.", "By Löwdin's projections, N1's p orbital along the axis of Vzz holds 1.39 electrons, and the two across it 1.41 each on average; N2's p orbital along the axis of Vzz holds 1.42 electrons, and the two across it 1.41 each on average. These counts move charge from anions to cations, so they compare only between sites with like neighbours, and to about 0.03 electron. In our tests an imbalance of under 0.2 electron followed the gradient poorly.", "At Zn, Zr1, Zr2, Zr3 and Zr4, a coarser mesh of k-points may change the gradient by up to a quarter, or by 0.04 × 10²¹ V/m² where it is small."]}, "run_times": {"this_property": ["r²SCAN single point with electric field gradients, 2 runs (22 atoms): 19 s (300 k-points) and 32 s (588 k-points) on 16 vCPUs (AMD EPYC).", "r²SCAN single point (22 atoms, 300 k-points): 26 s on 16 vCPUs (AMD EPYC).", "Together these used 21 vCPU-minutes."]}}